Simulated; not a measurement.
{"film": "Rh", "face": "Rh(111)", "precursor": "Rh(CH2CHCH2)(CO)2", "co_reactants": ["HCHO"], "about": "A calculated cycle of thermal atomic layer deposition (ALD), in growth on one face of the film itself, so it says nothing of nucleation on another material. Its values are calculated, and use a measurement only where they say so. The precursor and the process may never have been tried, and volatility wasn't calculated. * marks an adsorbed species, (g) a gas and (s) a solid. Formulas show which atoms are joined, and no multiple bonds.", "caveat": "In rev-vdW-DF2's tests of this slab with Cl, CO and an adatom, a finer k-mesh than the energies' moved an energy of adsorption by up to 0.01 eV (0.6%), a wider cell (where the site was the same) by 0.04 eV (2.1%), and more held layers by 0.06 eV (3.0%), where the percentages are of those energies' mean size. The clean slab has no moment in rev-vdW-DF2, but r²SCAN+rVV10 has a magnetic state that is 3 meV an atom lower, which isn't used.", "series": ["Thermal ALD on Rh(111) with HCHO, in which the metal's precursor changes", "Thermal ALD on Rh(111) from Rh(CH2CHCH2)(CO)2, in which the co-reactant changes", "Thermal ALD from Rh(CH2CHCH2)(CO)2 and HCHO, in which the film or its face changes"], "conditions": "Rh(CH2CHCH2)(CO)2 at 10 Pa for 2 s, then HCHO at 100 Pa for 10 s, each followed by 5 s in vacuum.", "method": {"slab": "The slab was cut from the crystal at rev-vdW-DF2's lattice (a = 3.811 Å), and is 6.6 Å thick, with its lowest 50% of atoms held.", "dft": "Plane-wave PAW DFT in our DFT code. Each adsorbed fragment and each step was calculated alone on a slab about 11 to 14 Å wide. Learned potentials proposed poses and paths, and rev-vdW-DF2 gave the structures and the adsorbates' harmonic vibrations. r²SCAN+rVV10, optB88-vdW and RPBE are single points on those. optB88-vdW is close kin to rev-vdW-DF2, so their agreement shows little. RPBE has no dispersion, and can leave a molecule unbound on those structures, which acts as a false barrier to its landing, so its kinetics means little for bulky precursors.", "network": "The steps were listed by rule: the loss of each ligand, the scissions of small fragments, chosen transfers of H and of ligands, and the ways to volatile products. A step outside that list may be faster. A metal complex or silane that any of our cycles doses is taken only in the pose in which it lands, even where a step makes it on the face. Some have a form that is lower by 0.2 to about 2 eV, so such a step can be far too slow. A larger ligand breaks down only by the one or two routes that a rough search with the learned potential PET-MAD found easiest, and takes H in one order. That choice matters: for one Ru precursor, adding other cycles' carbon fragments cut the growth 7 to 600 times, and the precursor's own deposition thousands of times.", "rates": "Harmonic transition-state theory, on the adsorbates' own modes less a saddle's lowest, with those under 50 cm⁻¹ raised to that, and ideal gases with their full entropy. There's no tunnelling, and equivalent paths count once. Diffusion and a molecule's landing in its adsorbed state are assumed to have no barrier. An atom joins or leaves a solid, with no barrier, as a bare adatom. On a flat face a lone one usually lies well above the solid, so the last ligand may leave more easily at a real step or island. A metal atom can also do so with one of the face's O, as at a kink, and in a further run with one halogen. Either can give etching, which may or may not be real. Where DFT's layers of a compound film's own elements, or of Al or Zn, gather into islands, atoms also pass straight between those and the solids, which can speed etching as well as growth, though a step's values are a lone adatom's. Other atoms first have to leave theirs.", "simulation": "Our own mean-field rate equations, with 15 sites a nm² and nothing fitted to measurements, ran from the clean face for up to 100 cycles. Residues can go on building up for thousands, so even a growth that isn't marked as still changing may later fall, or stop. By-products never return, one with a metal, Si or B but no C or H leaves no faster than its vapour pressure in that functional allows (where it isn't also a reactant, and the calculated solids and 100 Pa of O2 can make it up; RPBE's is often many powers of ten above the others', and can give false etching), and the face keeps its structure. In a cycle, residues stay on top and block the face, and a solid that their chemical potentials favour is only noted. The precursor was also run by itself, on the steps that all its cycles on this face share, and once more with its metal's carbides, nitrides, oxides and phosphides free to grow and one atomic layer of the film within reach. Any carbon of its own can also become graphite, with no barrier, in a third such run, and in no other. In those three its own O, and its N except on a nitride, are crowded as its other fragments are. No other solid has a surface of its own, so the model can miss the growth of an oxide that ends a real window. The cycles ended sooner only where they repeated exactly, or were very slow to integrate. Any others are marked as still changing if their deposit varied by over 5% plus 0.005 atoms a nm² in the last 30, unless they swing. A swing's mean can depend on the time steps. Bare foreign adatoms that are under 1e-20 a site name no solid, unless the face also holds islands of them, or bare carbon chains.", "crowding": "A fragment's binding weakens as in DFT's layers of it, or of one with the same two or more atoms other than H, and steeply beyond the densest, which a small cell can make too sharp for a large ligand. Any other, and NH3, is raised by the layer's spreading pressure times its van der Waals footprint, and if it's volatile by at most its binding. Any attraction in DFT's layers is left out, unless single atoms gather into islands. A gas with a calculated vapour pressure counts as volatile above 1e-4 Pa, a sharp switch that can itself start or stop the growth. Only this cycle's own layers lend their curves, so another cycle on this face may crowd the same fragment differently. A molecule that may lie on top of the layer takes almost no room, so one that evaporates slowly can pile up past a layer. A metal complex's saddle is raised as its reactants are, and any other by the mean of its two sides. There are no hydrogen bonds between unlike species, so NH3 and H2O are hindered too much. In 5678 of our rev-vdW-DF2 calculations of a fragment or a saddle in a layer of another, made after this rule was chosen, the mean rise was 0.52 eV, and 0.80 eV by this rule, whose mean error was 0.50 eV (77% of the rises' mean size). 40% of those layers were of O, CO, Cl or F, and 75% on pure metals. A full layer can jam, since a step's products need their whole size in it, which can give a false lack of growth. Growth can be very sensitive to those sizes: making one residue 7% smaller cut one cycle's a hundredfold, and giving fragments that differ only in H their own sizes, in place of one, moved some onsets by over 200 K, in several functionals alike. The model also assumes that H crowds only H, that bare metal atoms crowd only each other, that a co-reactant's own O, N, halogen, Si, B, Al or Zn species crowd only each other (but for O beside a halide or oxide precursor), and that all the rest crowd each other. In DFT's layers those groups do crowd each other. The assumption stands in for a real layer's defects and for reactions on top of it, so the groups' amounts can add up to more than a real face holds. One further run has a single group. Where a layer was calculated in two cells, and its lone fragment binds more strongly in the wider one than in the narrower, that gain is left out, as is any smaller repulsion."}, "checks_against_measurements": ["This model missed our pass mark against published processes (70% of each outcome right, and temperatures within 50 K, better than guessing their median and 75% in order). So did an earlier version, whose cases guided its changes. It ran at its own doses, on flat faces, and is fitted to no case, but wasn't built blind to any. Growth counted, self-limited or not, at any temperature that the paper tried, unless one foreign solid stayed favoured. The figures are rev-vdW-DF2's. Its new cases are too few for a pass. Of 6 processes that grew the metal, it grew it in 3, but all of those are just old cases with one more dose. In 6 that grew an oxide or a nitride, it grew no metal, but nothing else either. For 7 precursors, its temperatures of decomposition were a mean 219 K from the published ones (42% of the absolute temperature; +162 K with its sign), or 120 K (23%; +40 K) if their carbon can become graphite, against 85 K for guessing their median. Many of the published ones are only upper bounds, and one is disputed. On the old cases, which are no test of the changes, it grew the metal in 19 of the 24 that did (RPBE in 4, and rev-vdW-DF2 in 2 if every adsorbate crowds every other), and wrongly in 3 of the 11 that didn't. It was off by 78 K (16%; +58 K) in 18 lowest reported temperatures of growth, against 47 K for guessing, and by 267 K (50%; +255 K) in 8 of decomposition, or 126 K (24%; +37 K) with graphite, against 86 K. Temperatures outside 50 to 650 °C count as those ends, and without graphite 9 of the 15 precursors didn't decompose below 650 °C. Most of the processes that grew the metal burn the ligands of Ru, Rh or Ir, and none confirms the model's growth from a chloride, or of a silicide or an aluminide.", "Against the tabulated enthalpies of 26 whole reactions of 12 precursors (halides, carbonyls and RuO₄), for each molecule of precursor, the mean absolute error was 1.57 eV (47% of the mean size) in rev-vdW-DF2, 1.59 (47%) in r²SCAN+rVV10, 1.94 (57%) in optB88-vdW and 1.76 (52%) in RPBE. Every one was too far uphill in every method, so the methods' spread doesn't show this error. VASP repeated three of them in all but RPBE, and was a further 0.05 to 0.36 eV uphill (2% to 13% of the error). In rev-vdW-DF2, 93 differences between them of over 0.3 eV (5.1 on average) were 15% off, and 95% had the right sign. So rev-vdW-DF2 missed our pass mark (0.5 eV and 15%). For 3 that burn two precursors' ligands, the mean absolute error was 5.53 eV (8.9% of the mean size) in rev-vdW-DF2, 4.46 (7.1%) in r²SCAN+rVV10, 5.67 (9.1%) in optB88-vdW and 4.88 (7.8%) in RPBE. So rev-vdW-DF2 missed our pass mark (the same).", "Against 15 barriers of small molecules on Ru, Rh, Ir and NiAl, derived from measurements (three are those of functionals that match molecular beams, one of them RPBE), the mean absolute error was 0.41 eV (46% of the mean size) in rev-vdW-DF2, 0.50 (55%) in r²SCAN+rVV10, 0.35 (39%) in optB88-vdW and 0.16 (18%) in RPBE. On average rev-vdW-DF2 put the 7 from the gas 0.56 eV (77%) too low, the 5 splittings on the surface 0.29 eV (31%) too low and the 3 recombinations 0.28 eV (22%) too high. In rev-vdW-DF2, 29 differences between them of over 0.2 eV (0.87 on average) were 58% off, and 86% had the right sign. So rev-vdW-DF2 missed our pass mark (0.2 eV and 25%, with differences under 50% off and 85% right in sign). RPBE met it. Trends between faces are barely tested. No measured case had a halogen, a precursor or a large ligand, or was on Mo or a silicide.", "Against 9 binding energies of H, O and small molecules on Ru, Rh and Ir, derived from measurements, the mean absolute error was 0.33 eV (29% of the mean size) in rev-vdW-DF2, 0.49 (43%) in r²SCAN+rVV10, 0.33 (29%) in optB88-vdW and 0.29 (25%) in RPBE. In rev-vdW-DF2, all of them were too strong. RPBE's error is mostly that of NH₃ and two alkanes, which it binds too weakly or not at all. In rev-vdW-DF2, 7 differences between them of over 0.2 eV (0.61 on average) were 25% off, and 100% had the right sign. So rev-vdW-DF2 missed our pass mark (0.2 eV and 25%, with differences under 50% off and 85% right in sign). Trends between faces are barely tested. No measured case had a halogen, a precursor or a large ligand, or was on Mo or a compound."], "this_network": {"fragments": 48, "steps": {"with a saddle": 76}, "layers": 11}, "how_steps_are_given": "Each functional's list is the reaction energy and the barrier (electronic, in eV), and log10 of the rate constant per second at 200, 300 and 400 °C. All are for the bare face, and count from reactants that lie apart, so crowding changes them. A rate is the constant times each reactant's coverage, and a landing's is for one site at its dose's pressure. The bonds and the prefactor are rev-vdW-DF2's, and the prefactor goes with the electronic barrier at 300 °C. The lists of fastest steps rank only scissions, chosen transfers and desorption, and not additions or most other reverse steps, which may be faster.", "cycle": {"simulation": "rev-vdW-DF2's at 150 °C", "outcome": "self-limited growth, with solid C favoured", "its last cycle's balance for each Rh atom, to two figures, without traces but with side reactions, which an endless supply of gas can make huge": "Rh(CH2CHCH2)(CO)2(g) + 1200 HCHO(g) → Rh(s) + 0.98 CH3CHCH2(g) + 1200 CO(g) + 1200 H2(g)", "route": "One closed route along that cycle's net flows, for one unit of Rh. Others run beside it, so its net reaction needn't be the balance.", "net": {"reaction": "Rh(CH2CHCH2)(CO)2(g) + 5/2 HCHO(g) → Rh(s) + CH3CHCH2(g) + 9/2 CO(g) + 2 H2(g)", "electronic energy, and free energy at 200, 300 and 400 °C with each gas at 1 bar, in eV": {"rev-vdW-DF2": [1.7, -1.29, -1.82, -2.34], "r²SCAN+rVV10": [1.85, -1.14, -1.67, -2.19], "optB88-vdW": [1.54, -1.44, -1.97, -2.5], "RPBE": [1.63, -1.35, -1.88, -2.41]}, "agreement": "The functionals agree on the sign at 300 °C, where they differ by up to 0.30 eV, or 16% of its mean size.", "by_other_methods": {"about": "Enthalpy at 298 K, partly from measurement. The gases and the solid's free atoms are in each method, in Gaussians, with rev-vdW-DF2's vibrations. The atoms condense by their elements' measured enthalpies of sublimation (CRC Handbook, 2000), and a compound forms from its elements in rev-vdW-DF2. It has no spin–orbit coupling, whose lowering of a heavy atom would put deposition further downhill. No rate or simulation uses it. Against the tabulated enthalpies of 12 reductions of gaseous halides and oxides by H₂, the mean absolute error was 0.46 eV (20% of the mean size) in ωB97M-V, 0.55 (23%) in ωB97M(2) and 0.35 (15%) in CCSD(T). So ωB97M-V missed our pass mark (0.5 eV and 15%). On the 26 reactions by which the slabs' methods were checked, the mean absolute error was 0.72 eV (21% of the mean size) in ωB97M-V, 0.85 (25%) in ωB97M(2) and 0.32 (9.4%) in CCSD(T). On the 3 that burn ligands, the mean absolute error was 1.68 eV (2.7% of the mean size) in ωB97M-V, 1.68 (2.7%) in ωB97M(2) and 0.32 (2.1%) in CCSD(T) (on the 1 that gave a value). No scored case had Rh or Ir.", "enthalpy_at_25_°C_eV": {"CCSD(T)": -0.1, "ωB97M-V": -0.41, "ωB97M(2)": 0.17}}}, "doses": [{"dose": "Rh(CH2CHCH2)(CO)2", "sum": "Rh(CH2CHCH2)(CO)2(g) → Rh(s) + CCHC* + 2 CO(g) + 2 H2(g)", "steps": [{"step": "Rh(CH2CHCH2)(CO)2(g) → Rh(CH2CHCH2)(CO)2*", "rev-vdW-DF2": [-3.27, 0.0, 3.8, 3.7, 3.7], "r²SCAN+rVV10": [-3.78, 0.0, 3.8, 3.7, 3.7], "optB88-vdW": [-3.25, 0.0, 3.8, 3.7, 3.7], "RPBE": [-1.63, 0.0, 3.8, 3.7, 3.7]}, {"step": "Rh(CH2CHCH2)(CO)2* → Rh(CH2CHCH)(CO)2* + H*", "rev-vdW-DF2": [-0.18, 0.69, 6.8, 7.7, 8.4], "r²SCAN+rVV10": [-0.32, 0.57, 8.0, 8.7, 9.3], "optB88-vdW": [-0.02, 0.89, 4.6, 5.9, 6.8], "RPBE": [0.27, 1.21, 1.2, 3.1, 4.5], "bonds_at_the_saddle": "C–H 1.56 Å", "log10_prefactor": 13.8}, {"step": "Rh(CH2CHCH)(CO)2* → Rh(CO)2* + CH2CHCH*", "note": "Its top is the highest of several saddles.", "rev-vdW-DF2": [0.06, 7.0, 8.2, 9.0], "r²SCAN+rVV10": [0.01, 0.66, 6.9, 8.0, 8.8], "optB88-vdW": [0.12, 0.65, 6.9, 8.1, 8.9], "RPBE": [0.15, 0.61, 7.3, 8.4, 9.2], "bonds_at_the_saddle": "Rh–C 3.49 Å", "log10_prefactor": 13.8}, {"step": "Rh(CO)2* → Rh(CO)* + CO*", "rev-vdW-DF2": [0.16, 0.29, 10.0, 10.6, 11.0], "r²SCAN+rVV10": [0.25, 0.35, 9.4, 10.1, 10.5], "optB88-vdW": [0.13, 0.24, 10.6, 11.0, 11.4], "RPBE": [0.0, 0.12, 11.8, 12.0, 12.2], "bonds_at_the_saddle": "Rh–O 3.14 Å", "log10_prefactor": 13.1}, {"step": "CH2CHCH* → CH2CHC* + H*", "rev-vdW-DF2": [-0.22, 0.32, 10.7, 11.1, 11.4], "r²SCAN+rVV10": [-0.28, 0.3, 10.9, 11.3, 11.5], "optB88-vdW": [-0.15, 0.4, 9.9, 10.4, 10.8], "RPBE": [-0.17, 0.38, 10.1, 10.6, 11.0], "bonds_at_the_saddle": "C–H 1.57 Å", "log10_prefactor": 13.9}, {"step": "CH2CHC* → CHCHC* + H*", "rev-vdW-DF2": [0.02, 0.55, 8.4, 9.2, 9.8], "r²SCAN+rVV10": [-0.09, 0.49, 9.1, 9.8, 10.3], "optB88-vdW": [0.13, 0.66, 7.2, 8.2, 9.0], "RPBE": [0.15, 0.68, 7.0, 8.1, 8.9], "bonds_at_the_saddle": "C–H 1.58 Å", "log10_prefactor": 14.1}, {"step": "CHCHC* → CCHC* + H*", "rev-vdW-DF2": [0.23, 0.75, 6.4, 7.6, 8.4], "r²SCAN+rVV10": [0.19, 0.75, 6.4, 7.6, 8.4], "optB88-vdW": [0.32, 0.84, 5.5, 6.8, 7.8], "RPBE": [0.29, 0.81, 5.8, 7.1, 8.0], "bonds_at_the_saddle": "C–H 1.63 Å", "log10_prefactor": 14.2}, {"step": "Rh(CO)* → Rh* + CO*", "rev-vdW-DF2": [0.14, 0.35, 9.2, 9.9, 10.3], "r²SCAN+rVV10": [0.17, 0.31, 9.6, 10.2, 10.6], "optB88-vdW": [0.18, 0.34, 9.3, 9.9, 10.4], "RPBE": [0.25, 0.42, 8.5, 9.3, 9.8], "bonds_at_the_saddle": "Rh–C 2.54 Å", "log10_prefactor": 12.9}, {"step": "CO* → CO(g)", "times": "2", "rev-vdW-DF2": [2.1, 2.1, -5.7, -1.9, 0.7], "r²SCAN+rVV10": [2.3, 2.3, -7.8, -3.7, -0.8], "optB88-vdW": [2.0, 2.0, -4.6, -1.0, 1.5], "RPBE": [1.58, 1.58, -0.2, 2.7, 4.6], "log10_prefactor": 16.6}, {"step": "2 H* → H2*", "times": "2", "rev-vdW-DF2": [0.57, 0.59, 7.6, 8.9, 9.8], "r²SCAN+rVV10": [0.62, 0.63, 7.1, 8.5, 9.4], "optB88-vdW": [0.53, 0.57, 8.1, 9.3, 10.1], "RPBE": [0.53, 0.55, 8.1, 9.3, 10.1], "bonds_at_the_saddle": "H–H 1.17 Å", "log10_prefactor": 14.1}, {"step": "H2* → H2(g)", "times": "2", "rev-vdW-DF2": [0.47, 0.47, 9.4, 10.2, 10.7], "r²SCAN+rVV10": [0.65, 0.65, 7.4, 8.6, 9.3], "optB88-vdW": [0.39, 0.39, 10.3, 10.9, 11.3], "RPBE": [0.22, 0.22, 12.0, 12.3, 12.6], "log10_prefactor": 14.3}, {"step": "Rh* → Rh(s)", "reaction_energy_eV": {"rev-vdW-DF2": -1.55, "r²SCAN+rVV10": -1.62, "optB88-vdW": -1.47, "RPBE": -1.36}}]}, {"dose": "HCHO", "sum": "5/2 HCHO(g) + CCHC* → CH3CHCH2(g) + 5/2 CO(g)", "steps": [{"step": "HCHO(g) → HCHO*", "times": "5/2", "rev-vdW-DF2": [-1.13, 0.0, 5.2, 5.1, 5.1], "r²SCAN+rVV10": [-1.4, 0.0, 5.2, 5.1, 5.1], "optB88-vdW": [-1.11, 0.0, 5.2, 5.1, 5.1], "RPBE": [-0.34, 0.0, 3.7, 3.3, 3.1]}, {"step": "HCHO* → HCO* + H*", "times": "5/2", "rev-vdW-DF2": [-0.52, 0.13, 13.0, 13.0, 13.1], "r²SCAN+rVV10": [-0.57, 0.11, 13.0, 13.1, 13.1], "optB88-vdW": [-0.43, 0.22, 12.1, 12.3, 12.5], "RPBE": [-0.49, 0.14, 13.0, 13.0, 13.1], "bonds_at_the_saddle": "C–H 1.40 Å", "log10_prefactor": 14.2}, {"step": "HCO* → CO* + H*", "times": "5/2", "rev-vdW-DF2": [-1.08, 0.34, 10.3, 10.8, 11.2], "r²SCAN+rVV10": [-1.15, 0.31, 10.7, 11.2, 11.5], "optB88-vdW": [-1.01, 0.39, 9.8, 10.4, 10.9], "RPBE": [-1.15, 0.35, 10.2, 10.8, 11.2], "bonds_at_the_saddle": "C–H 1.19 Å", "log10_prefactor": 13.9}, {"step": "CCHC* + H* → CHCHC*", "rev-vdW-DF2": [-0.23, 0.52, 7.6, 8.6, 9.3], "r²SCAN+rVV10": [-0.19, 0.57, 7.2, 8.2, 9.0], "optB88-vdW": [-0.32, 0.52, 7.6, 8.6, 9.3], "RPBE": [-0.29, 0.52, 7.6, 8.6, 9.3], "bonds_at_the_saddle": "C–H 1.63 Å", "log10_prefactor": 13.2}, {"step": "CHCHC* + H* → CH2CHC*", "rev-vdW-DF2": [-0.02, 0.53, 7.3, 8.4, 9.1], "r²SCAN+rVV10": [0.09, 0.58, 6.8, 8.0, 8.8], "optB88-vdW": [-0.13, 0.54, 7.3, 8.3, 9.1], "RPBE": [-0.15, 0.53, 7.4, 8.4, 9.1], "bonds_at_the_saddle": "C–H 1.58 Å", "log10_prefactor": 13.1}, {"step": "CH2CHC* + H* → CH2CHCH*", "rev-vdW-DF2": [0.22, 0.54, 7.4, 8.4, 9.2], "r²SCAN+rVV10": [0.28, 0.59, 7.0, 8.1, 8.9], "optB88-vdW": [0.15, 0.55, 7.4, 8.4, 9.2], "RPBE": [0.17, 0.55, 7.4, 8.4, 9.2], "bonds_at_the_saddle": "C–H 1.57 Å", "log10_prefactor": 13.2}, {"step": "CH2CHCH* + H* → CH2CHCH2*", "rev-vdW-DF2": [-0.06, 0.48, 7.8, 8.8, 9.4], "r²SCAN+rVV10": [0.0, 0.51, 7.5, 8.5, 9.2], "optB88-vdW": [-0.17, 0.48, 7.8, 8.7, 9.4], "RPBE": [-0.19, 0.49, 7.7, 8.6, 9.3], "bonds_at_the_saddle": "C–H 1.60 Å", "log10_prefactor": 13.0}, {"step": "CH2CHCH2* + H* → CH3CHCH2*", "rev-vdW-DF2": [0.39, 0.74, 5.0, 6.4, 7.4], "r²SCAN+rVV10": [0.47, 0.8, 4.3, 5.8, 6.9], "optB88-vdW": [0.31, 0.75, 4.8, 6.3, 7.3], "RPBE": [0.19, 0.69, 5.4, 6.8, 7.7], "bonds_at_the_saddle": "C–H 1.34 Å", "log10_prefactor": 12.9}, {"step": "CH3CHCH2* → CH3CHCH2(g)", "rev-vdW-DF2": [1.27, 1.27, 4.0, 6.2, 7.7], "r²SCAN+rVV10": [1.54, 1.54, 1.1, 3.8, 5.7], "optB88-vdW": [1.26, 1.26, 4.1, 6.3, 7.8], "RPBE": [0.29, 0.29, 13.0, 13.1, 13.1], "log10_prefactor": 17.4}, {"step": "CO* → CO(g)", "times": "5/2", "values": "as above"}]}]}, "competing_reactions": {"fastest_steps_of_each_reactant_and_ligand": {"Rh(CH2CHCH2)(CO)2*": [{"step": "Rh(CH2CHCH2)(CO)2* → Rh(CH2CHCH2)(CO)* + CO*", "rev-vdW-DF2": [-0.11, 0.25, 10.7, 11.1, 11.5], "r²SCAN+rVV10": [-0.1, 0.24, 10.8, 11.3, 11.6], "optB88-vdW": [-0.07, 0.26, 10.6, 11.1, 11.4], "RPBE": [-0.14, 0.22, 11.1, 11.5, 11.7], "bonds_at_the_saddle": "Rh–C 2.76 Å", "log10_prefactor": 13.4}, {"step": "Rh(CH2CHCH2)(CO)2* → Rh(CO)2* + CH2CHCH2*", "note": "Its top is the highest of several saddles.", "rev-vdW-DF2": [-0.18, 0.53, 7.6, 8.4, 9.0], "r²SCAN+rVV10": [-0.3, 0.5, 7.9, 8.7, 9.2], "optB88-vdW": [-0.08, 0.61, 6.8, 7.8, 8.4], "RPBE": [0.23, 0.93, 3.4, 4.9, 6.0], "bonds_at_the_saddle": "Rh–C 2.20 Å", "log10_prefactor": 13.1}, {"step": "Rh(CH2CHCH2)(CO)2* → Rh(CH2CHCH)(CO)2* + H*", "values": "as above"}, {"step": "Rh(CH2CHCH2)(CO)2* → Rh(CH2CHCH2)(CO)2(g)", "rev-vdW-DF2": [3.27, 3.27, -15.7, -9.8, -5.7], "r²SCAN+rVV10": [3.78, 3.78, -21.2, -14.3, -9.5], "optB88-vdW": [3.25, 3.25, -15.5, -9.7, -5.5], "RPBE": [1.63, 1.63, 1.7, 4.6, 6.6], "log10_prefactor": 18.9}], "HCHO*": [{"step": "HCHO* → HCO* + H*", "values": "as above"}, {"step": "HCHO* → HCHO(g)", "rev-vdW-DF2": [1.13, 1.13, 6.0, 7.9, 9.3], "r²SCAN+rVV10": [1.4, 1.4, 3.2, 5.6, 7.3], "optB88-vdW": [1.11, 1.11, 6.2, 8.1, 9.4], "RPBE": [0.34, 0.34, 13.0, 13.1, 13.1], "log10_prefactor": 17.9}, {"step": "HCHO* → CH2* + O*", "rev-vdW-DF2": [-0.33, 1.1, 2.1, 4.1, 5.5], "r²SCAN+rVV10": [-0.43, 1.14, 1.7, 3.7, 5.2], "optB88-vdW": [-0.24, 1.08, 2.3, 4.2, 5.6], "RPBE": [-0.23, 1.13, 1.8, 3.9, 5.3], "bonds_at_the_saddle": "C–O 2.04 Å", "log10_prefactor": 13.8}], "CH2CHCH2*": [{"step": "CH2CHCH2* → CH2CHCH* + H*", "rev-vdW-DF2": [0.06, 0.53, 8.2, 9.0, 9.5], "r²SCAN+rVV10": [0.0, 0.5, 8.6, 9.3, 9.8], "optB88-vdW": [0.17, 0.66, 6.9, 7.9, 8.6], "RPBE": [0.19, 0.68, 6.7, 7.7, 8.4], "bonds_at_the_saddle": "C–H 1.60 Å", "log10_prefactor": 13.7}], "CO*": [{"step": "CO* → CO(g)", "values": "as above"}, {"step": "CO* → C* + O*", "rev-vdW-DF2": [0.96, 2.8, -16.9, -11.8, -8.2], "r²SCAN+rVV10": [0.79, 2.83, -17.2, -12.1, -8.4], "optB88-vdW": [1.0, 2.84, -17.4, -12.2, -8.5], "RPBE": [1.24, 3.04, -19.5, -13.9, -10.0], "bonds_at_the_saddle": "C–O 1.86 Å", "log10_prefactor": 12.8}]}, "the_precursor_alone": {"about": "One dose and purge of the precursor on the clean face at 400 °C, in rev-vdW-DF2's simulation.", "gases_given_off_less_taken_up_per_nm2": {"CO(g)": 610, "C2H2(g)": 450, "H2(g)": 310, "Rh(CH2CHCH2)(CO)2(g)": -300, "CH3CHCH2(g)": 0.23}, "left_on_each_nm2": {"CCHC*": 3.6, "C2*": 0.52, "C*": 0.12}, "one_of_its_routes": "Rh(CH2CHCH2)(CO)2(g) → Rh(s) + 3/2 C2H2(g) + 2 CO(g) + H2(g)", "steps": [{"step": "Rh(CH2CHCH2)(CO)2(g) → Rh(CH2CHCH2)(CO)2*", "values": "as above"}, {"step": "Rh(CH2CHCH2)(CO)2* → Rh(CH2CHCH2)(CO)* + CO*", "values": "as above"}, {"step": "Rh(CH2CHCH2)(CO)* → Rh(CH2CHCH2)* + CO*", "rev-vdW-DF2": [0.08, 0.19, 10.6, 11.0, 11.2], "r²SCAN+rVV10": [0.12, 0.2, 10.5, 10.9, 11.1], "optB88-vdW": [0.13, 0.2, 10.5, 10.9, 11.1], "RPBE": [0.06, 0.21, 10.4, 10.8, 11.1], "bonds_at_the_saddle": "Rh–O 3.15 Å", "log10_prefactor": 12.6}, {"step": "Rh(CH2CHCH2)* → Rh* + CH2CHCH2*", "rev-vdW-DF2": [0.16, 0.38, 8.5, 9.1, 9.5], "r²SCAN+rVV10": [0.1, 0.34, 9.0, 9.5, 9.8], "optB88-vdW": [0.17, 0.41, 8.1, 8.8, 9.2], "RPBE": [0.56, 0.82, 3.8, 5.2, 6.2], "bonds_at_the_saddle": "Rh–C 2.18 Å", "log10_prefactor": 12.4}, {"step": "CH2CHCH2* → CH2CHCH* + H*", "values": "as above"}, {"step": "CH2CHCH* → CH2CHC* + H*", "values": "as above"}, {"step": "CH2CHC* → CHCHC* + H*", "values": "as above"}, {"step": "CHCHC* → CCHC* + H*", "values": "as above"}, {"step": "CCHC* → CHC* + C*", "rev-vdW-DF2": [-0.02, 1.13, 2.1, 4.2, 5.6], "r²SCAN+rVV10": [-0.18, 1.13, 2.2, 4.2, 5.6], "optB88-vdW": [0.04, 1.13, 2.2, 4.2, 5.6], "RPBE": [0.07, 1.18, 1.6, 3.7, 5.2], "bonds_at_the_saddle": "C–C 2.15 Å", "log10_prefactor": 14.1}, {"step": "CHC* + H* → C2H2*", "rev-vdW-DF2": [-0.27, 0.7, 6.0, 7.3, 8.3], "r²SCAN+rVV10": [-0.17, 0.75, 5.4, 6.8, 7.8], "optB88-vdW": [-0.4, 0.7, 6.0, 7.3, 8.3], "RPBE": [-0.39, 0.7, 6.0, 7.3, 8.2], "bonds_at_the_saddle": "C–H 1.61 Å", "log10_prefactor": 13.5}, {"step": "CO* → CO(g)", "times": "2", "values": "as above"}, {"step": "C* + H* → CH*", "rev-vdW-DF2": [-0.28, 0.74, 5.5, 6.9, 7.8], "r²SCAN+rVV10": [-0.17, 0.82, 4.7, 6.2, 7.3], "optB88-vdW": [-0.35, 0.74, 5.5, 6.9, 7.9], "RPBE": [-0.37, 0.73, 5.6, 7.0, 8.0], "bonds_at_the_saddle": "C–H 1.61 Å", "log10_prefactor": 13.4}, {"step": "2 CH* → C2H2*", "times": "1/2", "rev-vdW-DF2": [0.46, 1.14, 0.6, 2.8, 4.3], "r²SCAN+rVV10": [0.57, 1.21, -0.1, 2.1, 3.7], "optB88-vdW": [0.4, 1.13, 0.7, 2.9, 4.4], "RPBE": [0.4, 1.13, 0.8, 2.9, 4.4], "bonds_at_the_saddle": "C–C 2.31 Å", "log10_prefactor": 12.8}, {"step": "C2H2* → C2H2(g)", "times": "3/2", "rev-vdW-DF2": [2.86, 2.86, -13.0, -7.8, -4.2], "r²SCAN+rVV10": [3.15, 3.15, -16.1, -10.4, -6.4], "optB88-vdW": [2.71, 2.71, -11.5, -6.6, -3.1], "RPBE": [2.1, 2.1, -5.0, -1.2, 1.5], "log10_prefactor": 17.3}, {"step": "2 H* → H2*, with no saddle by assumption", "note": "Many starts of H2* fell apart as they relaxed on the learned potential PET-MAD, so the simulation lets it split and rejoin with no saddle, beside any path that has one. DFT didn't test that.", "reaction_energy_eV": {"rev-vdW-DF2": 0.57, "r²SCAN+rVV10": 0.62, "optB88-vdW": 0.53, "RPBE": 0.53}}, {"step": "H2* → H2(g)", "values": "as above"}, {"step": "Rh* → Rh(s)", "values": "as above"}]}, "by_thermodynamics": {"about": "Each reactant's most favourable overall reaction by itself or with the film, whatever its rate, among the calculated solids and this network's gases, by rev-vdW-DF2's free energy at 300 °C.", "Rh(CH2CHCH2)(CO)2": {"reaction": "Rh(CH2CHCH2)(CO)2(g) → Rh(s) + 11/4 C(s) + CO2(g) + 5/4 CH4(g)", "electronic energy, and free energy at 200, 300 and 400 °C with each gas at 1 bar, in eV": {"rev-vdW-DF2": [-2.98, -3.39, -3.47, -3.55], "r²SCAN+rVV10": [-3.1, -3.51, -3.59, -3.67], "optB88-vdW": [-2.92, -3.33, -3.41, -3.49], "RPBE": [-2.18, -2.58, -2.67, -2.74]}, "agreement": "The functionals agree on the sign at 300 °C, where they differ by up to 0.92 eV, or 28% of its mean size."}, "HCHO": {"reaction": "HCHO(g) → 1/2 CO2(g) + 1/2 CH4(g)", "electronic energy, and free energy at 200, 300 and 400 °C with each gas at 1 bar, in eV": {"rev-vdW-DF2": [-1.35, -1.21, -1.19, -1.17], "r²SCAN+rVV10": [-1.45, -1.31, -1.29, -1.28], "optB88-vdW": [-1.33, -1.19, -1.17, -1.15], "RPBE": [-1.36, -1.22, -1.21, -1.19]}, "agreement": "The functionals agree on the sign at 300 °C, where they differ by up to 0.12 eV, or 10% of its mean size."}}, "decomposition_in_the_gas": {"method": "Single points in Gaussian bases in our DFT code, on PBE0-D3(BJ) structures, for the single steps that a search with the learned potential OrbMol-v2 found likeliest. Saddles have transition-state theory's rates, and bonds that break without one a ceiling, from rejoining at every collision. The rates are for 10 Pa of the vapour in 100 Pa of N2, and are forward ones alone, so less is lost where the products rejoin. Surfaces, chains and routes of several steps aren't counted, and can be far faster. Against 5 measured rates of silanes' and aluminium alkyls' eliminations at high pressure, the rates were off by a mean factor of 18.1 in ωB97M-V, 19.8 in PBE0-D3(BJ) and 86.0 in r²SCAN-D4. As free-energy barriers, in ωB97M-V, 8 differences between them of over 0.2 eV (0.68 on average) were 29% off, and 100% had the right sign. So ωB97M-V missed our pass mark (tenfold, with differences under 50% off and 85% right in sign). No transition metal's rate was checked, nor the slowing at low pressure. These rates aren't in the simulation.", "Rh(CH2CHCH2)(CO)2": {"fastest_at_400_°C": "Rh(CH2CHCH2)(CO)2 → Rh(CH2CHCH2)(CO) + CO", "log10 of a ceiling on the calculated channels' forward rate per second at 200, 300 and 400 °C": {"ωB97M-V": [-1.3, 1.8, 3.7], "PBE0-D3(BJ)": [-3.8, 0.0, 2.5], "r²SCAN-D4": [-5.3, -1.3, 1.5], "ωB97M(2)": [-3.3, 0.4, 2.8], "CCSD(T)": [-2.2, 1.2, 3.3]}}, "HCHO": {"fastest_at_400_°C": "HCHO → CO + H2", "log10 of the calculated channels' forward rate per second at 200, 300 and 400 °C": {"ωB97M-V": [-27.2, -20.6, -16.0], "PBE0-D3(BJ)": [-26.6, -20.1, -15.5], "r²SCAN-D4": [-25.1, -18.9, -14.5], "ωB97M(2)": [-28.1, -21.3, -16.5], "CCSD(T)": [-27.1, -20.5, -15.9]}}}}, "simulated_growth": {"about": "Simulated every 25 °C. Growth is the metal's atoms a nm² in the last cycle, and counts from 0.15. It's unlimited, as in chemical vapour deposition, if it's over 30 or if a dose of the precursor by itself still deposits over a quarter as much after 200 to 1,900 s of it, on the shared steps, which lack any traps or routes that this cycle's add. That deposit may then still be changing, by tenfold or more. What one reactant deposits otherwise is named at about that share, and etching is a net loss of the metal. Such rates assume an endless supply of gas. Self-limited growth needn't be saturated, since the cycle may clear the residues that stop a reactant by itself. A window is where growth is self-limited, the metal's share of the deposit is within 9 at.% of the film's, the precursor doesn't go on depositing with its residues, and no foreign solid is named. One is named only if it's favoured at the end of every dose (in unlimited growth, of the precursor's), among the elements and the incomplete set of compounds, nearly all binary, that were calculated. The face also has to hold over one atom a nm² of each of its foreign elements, even if only in whole ligands, so a solid may be favoured within a window too. Of several, the one that gains most for each of its atoms is named, though another may be more stable. All four functionals put every checked deposition from a halide, a carbonyl or RuO4 too far uphill, by about half of its enthalpy's mean size, so a lack of growth, or etching, may be false even where they agree.", "doubt": "The precursor's carbon has no sink in the model's main runs, so any that stays shuts the face, and limits the growth by assumption. A lack of deposition by the precursor alone, or a window's upper end, is therefore no sign that it's stable. In the other limit, if its carbon can also become graphite with no barrier, which may be too easy, the precursor alone first goes on depositing at 200 °C in rev-vdW-DF2. Only bare C atoms and chains become graphite, so any other fragments can jam the face, and delay that by over 100 K.", "rev-vdW-DF2": {"outcomes": {"50 to 75 °C": "no growth of Rh, with solid C favoured", "100 to 200 °C": "self-limited growth, with solid C favoured", "225 to 650 °C": "unlimited growth, with solid C favoured"}, "°C": [100, 150, 200, 250, 300, 350, 400], "Rh in a cycle": [0.19, 0.77, 0.58, 1.5, 15, 80, 300], "Rh from the precursor alone, with no sink for its carbon": [0, 0, 0.053, 1.2, 13, 77, 300], "Rh from the precursor alone, if its residues can form solids, and its carbon graphite, with no barrier": [0, 0, 4.1, 6.1, 40, 430, 3400], "still_changing_in_the_last_cycle": "150 °C", "C left in broken ligands by its first dose": [7.2, 12, 12, 12, 12, 12, 12], "at_75_°C_where_the_cycles_give_no_growth": {"left_on_each_nm2": {"CO*": 12, "H*": 0.98}, "most_limiting_step": "CO* → CO(g), in the dose and purge of HCHO. Its barrier on the bare face is 2.10 eV. Made ten times faster both ways, it raises the growth a few cycles later from 0.02 to 0.13, the most of 10 tried that pile up no residue. Over the last 20 of 200 more cycles the mean growth is 0.13 with that haste, and 0.02 without."}}, "r²SCAN+rVV10": {"outcomes": {"50 °C": "no growth of Rh", "75 to 125 °C": "no growth of Rh, with solid C favoured", "150 to 250 °C": "self-limited growth, with solid C favoured", "275 to 650 °C": "unlimited growth, with solid C favoured"}, "°C": [100, 150, 200, 250, 300, 350, 400], "Rh in a cycle": [0.023, 0.88, 3.6, 4.5, 9.2, 51, 220], "Rh from the precursor alone, with no sink for its carbon": [0.009, 0, 0.043, 0.53, 6.2, 46, 220], "Rh from the precursor alone, if its residues can form solids, and its carbon graphite, with no barrier": [0.009, 0, 0.085, 5.0, 18, 170, 1400], "still_changing_in_the_last_cycle": "175 °C", "C left in broken ligands by its first dose": [7.1, 7.9, 12, 12, 12, 12, 12], "at_125_°C_where_the_cycles_give_no_growth": {"left_on_each_nm2": {"CO*": 12, "H*": 4.0}, "most_limiting_step": "CO* → CO(g), in the dose and purge of HCHO. Its barrier on the bare face is 2.30 eV. Made ten times faster both ways, it raises the growth a few cycles later from 0.13 to 0.75, the most of 10 tried that pile up no residue. Over the last 20 of 200 more cycles the mean growth is 0.75 with that haste, and 0.13 without."}}, "optB88-vdW": {"outcomes": {"50 to 75 °C": "no growth of Rh, with solid C favoured", "100 to 175 °C": "self-limited growth, with solid C favoured", "200 to 650 °C": "unlimited growth, with solid C favoured"}, "°C": [100, 150, 200, 250, 300, 350, 400], "Rh in a cycle": [0.58, 0.54, 0.72, 5.0, 72, 610, 3100], "Rh from the precursor alone, with no sink for its carbon": [0, 0.0088, 0.18, 4.6, 69, 610, 3100], "Rh from the precursor alone, if its residues can form solids, and its carbon graphite, with no barrier": [0, 0.0099, 4.2, 9.3, 90, 940, 6900], "still_changing_in_the_last_cycle": "125 °C", "C left in broken ligands by its first dose": [7.5, 12, 12, 12, 12, 12, 12], "at_75_°C_where_the_cycles_give_no_growth": {"left_on_each_nm2": {"CO*": 12}, "most_limiting_step": "CO* → CO(g), in the dose and purge of HCHO. Its barrier on the bare face is 2.00 eV. Made ten times faster both ways, it raises the growth a few cycles later from 0.11 to 0.6, the most of 10 tried that pile up no residue. Over the last 20 of 200 more cycles the mean growth is 0.6 with that haste, and 0.11 without."}}, "RPBE": {"outcomes": {"50 to 150 °C": "no growth of Rh, with solid C favoured", "175 °C": "self-limited growth, with solid C favoured", "200 to 650 °C": "unlimited growth, with solid C favoured"}, "°C": [100, 150, 200, 250, 300, 350, 400], "Rh in a cycle": [0, 0.1, 1.2, 10, 66, 180, 360], "Rh from the precursor alone, with no sink for its carbon": [0, 0.015, 0.54, 9.2, 64, 180, 360], "Rh from the precursor alone, if its residues can form solids, and its carbon graphite, with no barrier": [0, 0.043, 4.3, 22, 390, 9000, 140000], "C left in broken ligands by its first dose": [8.1, 10, 10, 9.8, 8.8, 7.5, 6.5], "at_150_°C_where_the_cycles_give_no_growth": {"left_on_each_nm2": {"CCHC*": 3.4, "CH*": 0.28}, "most_limiting_step": "CCHC* → CHC* + C*, in the dose and purge of HCHO. Its barrier on the bare face is 1.18 eV. Made ten times faster both ways, it raises the growth a few cycles later from 0.1 to 0.19, the most of 15 tried that pile up no residue. Over the last 20 of 200 more cycles the mean growth is 0.19 with that haste, and 0.1 without."}}, "rev-vdW-DF2, if every adsorbate crowds every other": {"50 to 175 °C": "no growth of Rh, with solid C favoured", "200 to 650 °C": "unlimited growth, with solid C favoured"}}, "one_simulated_cycle": {"about": "Cycle 100 of rev-vdW-DF2's simulation at 150 °C, on each nm². Only the largest amounts are given.", "doses": [{"dose": "Rh(CH2CHCH2)(CO)2", "gases_given_off_less_taken_up": {"CO(g)": 2.9, "H2(g)": 1.3, "Rh(CH2CHCH2)(CO)2(g)": -0.77, "C2H2(g)": 0.0072}, "left_after_its_purge": {"CH3C*": 4.1, "CCO*": 1.7, "CCHC*": 1.2, "CH*": 0.095}}, {"dose": "HCHO", "gases_given_off_less_taken_up": {"HCHO(g)": -940, "CO(g)": 940, "H2(g)": 940, "CH3CHCH2(g)": 0.76}, "left_after_its_purge": {"CH3C*": 3.5, "CCO*": 1.7, "CO*": 1.4, "CH*": 1.3, "CCHC*": 0.43}}], "atoms_still_piling_up_in_each_cycle": {"H": 0.018}}, "simulated_window_up_to_400_°C": {"rev-vdW-DF2": "none", "r²SCAN+rVV10": "none", "optB88-vdW": "none", "RPBE": "none", "agreement": "No functional has one.", "rev-vdW-DF2, if every adsorbate crowds every other": "none", "self-limited growth, without the window's other conditions": {"rev-vdW-DF2": "100 to 200 °C", "r²SCAN+rVV10": "150 to 250 °C", "optB88-vdW": "100 to 175 °C", "RPBE": "175 °C"}}}